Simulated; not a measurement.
{"formula": "Mg3Rh2IrSn3", "space_group": "P-62m", "property": "orbital make-up of the electronic states", "method": {"name": "r²SCAN, with Löwdin's projections of the states", "program": "our DFT code", "known_error": "In our tests on 61 crystals, our DFT code and VASP agreed within 0.05 eV on a centre and 1 point on a share nine times in ten, but another choice of orbitals often changes a share by 10 to 60% of itself, and typically moves a centre by 0.1 eV, or by 0.3 for an early metal's d and 0.7 for a metal's p."}, "notes": ["Our DFT code projects the states on free atoms' orbitals, made orthogonal by Löwdin's method, and our own script averages over energy, so counts and shares are approximate.", "A shell's centre is the mean energy of the middle 80% of its filled states, over all its element's atoms, and its marks are the means around their 10% and 90% points. Its count includes its share of the bonds, so a formally empty shell has one too.", "Energies are from the Fermi level, and states are counted down to −12 eV, or −17 for Sn 5s and Sn 5p. A shell may have gaps between its marks, so its centre is a mean and needn't be a level. Weight in a distant band can pull a mark far out, and the centre too.", "Densities of states are of both spins, and are converged to about 5%, except beside narrow peaks and in dips. Those at the Fermi level are averaged over about 0.1 eV, so beside a steep edge they take in its tail.", "The rest of the states lies in shells that aren't named, such as most elements' outer s, or in no orbital, as between the atoms. Most metals' empty p shells aren't projected on, so their neighbours' counts and shares take in part of that weight.", "These states are calculated without spin–orbit coupling, which would split Ir 5d and Sn 5p."], "values": {"filled_shells": {"Rh 4d": {"electrons_per_atom": 8.6, "centre_eV": -2.42, "lower_mark_eV": -4.1, "upper_mark_eV": -1.1}, "Ir 5d": {"electrons_per_atom": 8.5, "centre_eV": -2.62, "lower_mark_eV": -4.3, "upper_mark_eV": -1.3}, "Sn 5s": {"electrons_per_atom": 1.5, "centre_eV": -7.99, "lower_mark_eV": -9.9, "upper_mark_eV": -3.0}, "Sn 5p": {"electrons_per_atom": 3.1, "centre_eV": -3.6, "lower_mark_eV": -6.6, "upper_mark_eV": -0.7}}, "states_at_the_fermi_level_per_eV_per_atom": 0.41, "mean_states_per_eV_per_atom_in_ranges_from_the_fermi_level": {"−1.5 to 0 eV": 0.5, "−0.3 to 0 eV": 0.31, "0 to 0.3 eV": 0.37, "0 to 1.5 eV": 0.33}, "shares_at_the_fermi_level_percent": {"Rh 4d": 33, "Sn 5p": 31, "Ir 5d": 18, "Sn 5s": 5, "the rest": 12}, "states_at_the_fermi_level_per_eV_per_atom_of_its_element": {"Rh 4d": 0.61, "Ir 5d": 0.68, "Sn 5s": 0.068, "Sn 5p": 0.39}}, "structure": {"cell": {"a": 7.509, "c": 3.241}, "sites": [["Mg", "3f", 0.2794, 0, 0], ["Rh", "2c", "1/3", "2/3", 0], ["Ir", "1b", 0, 0, 0.5], ["Sn", "3g", 0.6276, 0, 0.5]], "relaxed_in": "r²SCAN", "starting_structure": "a calculated one from the Alexandria database"}, "ground_state": {"method": "r²SCAN", "program": "our DFT code", "energy_above_hull_meV_per_atom": 92, "magnetic_order": "none"}, "notes_on_the_results": {"notes": ["Within 1.5 eV of the Fermi level the density of states, per eV and atom and averaged over about 0.1 eV, is highest (0.93) at the lower end of that range. Within 1.5 eV of the Fermi level it is lowest (0.24) at +0.70 eV."]}, "run_times": {"this_property": ["Our DFT code, r²SCAN single point with density of states (9 atoms, 396 k-points, 2,000-point k-mesh for the density of states): 38 s on 16 vCPUs (Intel Xeon)."]}}